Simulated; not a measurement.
{"formula": "BaSrMgAl", "space_group": "F-43m", "property": "relaxed structure and formation energy", "method": {"name": "r²SCAN", "program": "dft", "known_error": "On alloys and other crystals with few anions or none in our tests, it missed measured formation enthalpies by 0.05 eV per atom and volumes by 1.5% on average. Its competing phases and elements may have used any of our builds. Put on one zero, their energies agreed within 0.13 meV per atom in nine of ten, but about one magnetic run in fifty ended in another state."}, "notes": ["A learned potential took the relaxation's first steps, and DFT finished it. No distortion of lower symmetry was looked for, except any that an order of spins or orbitals brings, so the crystal may be unstable against one.", "The hull is built from a list of measured and predicted phases of these elements, in the same method. Most of those were relaxed by a learned potential and then loosely by DFT, which in a few left the potential's cell as it was.", "The states at the Fermi level are averaged over about 0.1 eV.", "Our list of phases has no other structure of this formula, so none was compared."], "structure": {"cell": {"a": 8.306}, "sites": [["Ba", "4a", 0, 0, 0], ["Sr", "4b", 0.5, 0.5, 0.5], ["Mg", "4c", 0.25, 0.25, 0.25], ["Al", "4d", 0.75, 0.75, 0.75]], "relaxed_in": "r²SCAN", "before_relaxation": {"source": "a calculated one from the Alexandria database", "space_group": "F-43m", "cell": {"a": 8.282}, "sites": [["Ba", "4a", 0, 0, 0], ["Sr", "4b", 0.5, 0.5, 0.5], ["Mg", "4c", 0.25, 0.25, 0.25], ["Al", "4d", 0.75, 0.75, 0.75]]}}, "values": {"formation_energy_eV_per_atom": -0.073, "energy_above_hull_meV_per_atom": 103, "cohesive_energy_eV_per_atom": 2.36, "band_gap_eV": 0.0, "states_at_fermi_level_per_eV_per_atom": 0.93, "unenhanced_sommerfeld_coefficient_mJ_per_K2_per_mol_of_atoms": 2.2, "density_g_per_cm3": 3.2, "volume_Å3_per_atom": 35.82, "magnetic_order": "none", "dimensions_of_bonding": 3, "is_polar": false, "nearest_neighbours_Å": {"Ba–Al": 3.6, "Ba–Mg": 3.6, "Sr–Mg": 3.6}, "neighbours": {"Ba": "4 Mg at 3.60 Å, 4 Al at 3.60 Å and 6 Sr at 4.15 Å", "Sr": "4 Mg at 3.60 Å, 4 Al at 3.60 Å and 6 Ba at 4.15 Å", "Mg": "4 Sr at 3.60 Å and 4 Ba at 3.60 Å", "Al": "4 Ba at 3.60 Å and 4 Sr at 3.60 Å"}, "lowest_mixture_of_other_formulas": [{"formula": "SrMg2", "space_group": "P6_3/mmc", "share_of_atoms": 0.375, "formation_energy_eV_per_atom": -0.111, "structure_is_from": "the Materials Project"}, {"formula": "Ba4Al5", "space_group": "P6_3/mmc", "share_of_atoms": 0.283, "formation_energy_eV_per_atom": -0.292, "structure_is_from": "the Materials Project"}, {"formula": "Sr8Al7", "space_group": "P2_13", "share_of_atoms": 0.199, "formation_energy_eV_per_atom": -0.244, "structure_is_from": "the Materials Project"}, {"formula": "Ba13Sr2", "space_group": "P-1", "share_of_atoms": 0.143, "formation_energy_eV_per_atom": -0.022, "structure_is_from": "Alexandria"}], "energy_above_that_mixture_meV_per_atom": 103}, "notes_on_the_results": {"notes": ["The formation energy is relative to bcc Ba, fcc Sr (ferromagnetic in r²SCAN, unlike the real metal; the moments lower that metal by about 8 meV per Sr atom), hcp Mg and fcc Al.", "No lower state came from starting with parallel or opposed spins."]}, "run_times": {"relaxation_and_ground_state": ["The learned potential PET-MAD, first guess at the structure, which DFT may not use (4 atoms): 10 s on 4 vCPUs (AMD EPYC).", "r²SCAN single point, 6 runs: from 5 s (4 atoms, 6×6×6 k-mesh, light settings) to 18 s (8 atoms, 108 k-points, spin-polarised, light settings) on 4 vCPUs (AMD EPYC), summing to 59 s.", "r²SCAN relaxation (4 atoms, 7×7×7 k-mesh, 3 steps): 10 s on 4 vCPUs (AMD EPYC).", "r²SCAN relaxation (4 atoms, 12×12×12 k-mesh, 3 steps): 6 s on 16 vCPUs (AMD EPYC).", "r²SCAN single point with band energies (4 atoms, 7×7×7 k-mesh, bands at 68 k-points): 11 s on 4 vCPUs (AMD EPYC).", "Together these used 7.6 vCPU-minutes."]}}